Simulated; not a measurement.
{"formula": "KScSiSe4", "space_group": "P2_1/m", "property": "relaxed structure and formation energy", "method": {"name": "r²SCAN+rVV10", "program": "dft"}, "notes": ["A learned potential took the relaxation's first steps, and DFT finished it. No distortion of lower symmetry was looked for, except any that an order of spins or orbitals brings, so the crystal may be unstable against one.", "The hull is built from a list of measured and predicted phases of these elements, in the same method. Most of those were relaxed by a learned potential and then loosely by DFT, which in a few left the potential's cell as it was.", "In our tests the cohesive energies of 22 transition metals missed by 0.4 eV per atom on average, and a compound carries its elements' errors in proportion.", "A label such as Se1 counts that element's sites, in the structure's order.", "The formation energy is relative to bcc K, hcp Sc (ferromagnetic in r²SCAN+rVV10, unlike the real metal; the moments lower that metal by about 40 meV per Sc atom), diamond Si and trigonal Se.", "Our list of phases has no other structure of this formula, so none was compared.", "The gap in r²SCAN+rVV10 is typically 20 to 30% too narrow, by our tests."], "structure": {"cell": {"a": 6.406, "b": 6.86, "c": 8.772, "beta": 108.33}, "sites": [["K", "2e", 0.2374, 0.25, 0.054], ["Sc", "2e", 0.2243, 0.25, 0.5513], ["Si", "2e", 0.7717, 0.25, 0.6658], ["Se", "2e", 0.5439, 0.25, 0.4138], ["Se", "2e", 0.5721, 0.25, 0.8339], ["Se", "4f", 0.0129, 0.5039, 0.7051]], "relaxed_in": "r²SCAN+rVV10", "before_relaxation": {"source": "a calculated one from the Alexandria database", "space_group": "P2_1/m", "cell": {"a": 6.479, "b": 6.956, "c": 9.028, "beta": 108.18}, "sites": [["K", "2e", 0.2425, 0.25, 0.0547], ["Sc", "2e", 0.2224, 0.25, 0.5495], ["Si", "2e", 0.7694, 0.25, 0.6613], ["Se", "2e", 0.5408, 0.25, 0.4152], ["Se", "2e", 0.5672, 0.25, 0.8247], ["Se", "4f", 0.011, 0.5026, 0.7006]]}}, "values": {"formation_energy_eV_per_atom": -1.285, "energy_above_hull_meV_per_atom": 31, "cohesive_energy_eV_per_atom": 4.25, "band_gap_eV": 1.68, "gap_is_direct": false, "least_direct_gap_eV": 1.76, "density_g_per_cm3": 3.88, "volume_Å3_per_atom": 26.14, "magnetic_order": "none", "dimensions_of_bonding": 3, "is_polar": false, "nearest_neighbours_Å": {"Si–Se": 2.23, "Sc–Se": 2.68, "K–Se": 3.15}, "neighbours": {"K": "9 Se at 3.15 to 4.09 Å and 1 Si at 3.76 Å [2 more Se at 4.90 Å]", "Sc": "8 Se (6 at 2.68 to 2.84 and 2 at 3.71 Å) and 2 Si at 3.33 and 3.35 Å [1 more Se at 4.14 Å]", "Si": "4 Se (2 at 2.23 and 2 at 2.28 Å) [SiSe₄ tetrahedron, angles 100 to 114°]", "Se1": "1 Si at 2.23 Å, 3 Sc (1 at 2.68 and 2 at 3.71 Å) and 1 K at 3.15 Å", "Se2": "1 Si at 2.23 Å, 1 Sc at 2.76 Å (Si–Se–Sc 83°) and 4 K (1 at 3.31, 2 at 3.67 and 1 at 4.09 Å)", "Se3": "1 Si at 2.28 Å, 2 Sc at 2.80 and 2.84 Å and 2 K at 3.42 and 3.47 Å"}, "lowest_mixture_of_other_formulas": [{"formula": "K2Si2Se5", "space_group": "P2_1/c", "share_of_atoms": 0.643, "formation_energy_eV_per_atom": -0.95, "structure_is_by_analogy": true}, {"formula": "Sc2Se3", "space_group": "Fddd", "share_of_atoms": 0.357, "formation_energy_eV_per_atom": -1.976, "structure_is_from": "the Materials Project"}], "energy_above_that_mixture_meV_per_atom": 31}, "notes_on_the_results": {"notes": ["Through its 8 Se, Sc shares edges with 4 Sc and 4 Si, and corners with 2 Sc. Through its 4 Se, Si shares edges with 4 Sc. That count leaves out K.", "No moments survive from a start with parallel spins.", "The band gap is indirect, from Γ to the zone-boundary point k = (0.5, 0, −0.5). The least direct gap lies at the zone-boundary point k = (0.5, 0, −0.5). Here k is in the reciprocal axes of the conventional cell."], "on_the_method": {"known_error": "On compounds with a large volume per atom in our tests, it missed measured formation enthalpies by 0.06 eV per atom and volumes by 1.7% on average. Its competing phases and elements may have used any of our builds. Put on one zero, their energies agreed within 0.13 meV per atom in nine of ten, but about one magnetic run in fifty ended in another state."}}, "run_times": {"relaxation_and_ground_state": ["The learned potential PET-MAD, first guess at the structure, which DFT may not use (14 atoms): 9 s on 4 vCPUs (Intel Xeon).", "r²SCAN+rVV10 single point (14 atoms, 24 k-points, spin-polarised): 29 s on 4 vCPUs (Intel Xeon).", "r²SCAN+rVV10 single point (14 atoms, 120 k-points): 12 s on 16 vCPUs (Intel Xeon).", "r²SCAN+rVV10 relaxation (14 atoms, 24 k-points, 6 steps): 10 s on 16 vCPUs (Intel Xeon).", "r²SCAN+rVV10 single point with band energies, 2 runs (14 atoms, 24 k-points): 8 s (bands at 49 k-points) and 15 s (bands at 84 k-points) on 16 vCPUs (Intel Xeon).", "r²SCAN+rVV10 single point with band energies (14 atoms, 24 k-points, bands at 20 k-points): 24 s on 4 vCPUs (Intel Xeon).", "Together these used 16 vCPU-minutes."]}}